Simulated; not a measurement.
{"formula": "LiB6C", "space_group": "Amm2", "property": "orbital make-up of the electronic states", "method": {"name": "r²SCAN, with Löwdin's projections of the states", "program": "our DFT code", "known_error": "In our tests on 61 crystals, our DFT code and VASP agreed within 0.05 eV on a centre and 1 point on a share nine times in ten, but another choice of orbitals often changes a share by 10 to 60% of itself, and typically moves a centre by 0.1 eV, or by 0.3 for an early metal's d and 0.7 for a metal's p."}, "notes": ["Our DFT code projects the states on free atoms' orbitals, made orthogonal by Löwdin's method, and our own script averages over energy, so counts and shares are approximate.", "A shell's centre is the mean energy of the middle 80% of its filled states, over all its element's atoms, and its marks are the means around their 10% and 90% points. Its count includes its share of the bonds, so a formally empty shell has one too.", "Energies are from the valence-band top, and states are counted down to −17 eV. A shell may have gaps between its marks, so its centre is a mean and needn't be a level. Weight in a distant band can pull a mark far out, and the centre too.", "The shares of the highest filled and the lowest empty state are means over any states that are degenerate with them. Those within 0.3 eV can differ, since a flatter band nearby can outweigh that state.", "The rest of the states lies in shells that aren't named, such as most elements' outer s, or in no orbital, as between the atoms. Most metals' empty p shells aren't projected on, so their neighbours' counts and shares take in part of that weight.", "The remaining notes are on the crystal's structure and ground state.", "The gap in r²SCAN is typically 20 to 30% too narrow, by our tests."], "values": {"filled_shells": {"B 2p": {"electrons_per_atom": 2.4, "centre_eV": -4.68, "lower_mark_eV": -11.3, "upper_mark_eV": -1.1}, "C 2p": {"electrons_per_atom": 3.2, "centre_eV": -4.32, "lower_mark_eV": -10.1, "upper_mark_eV": -1.0}}, "shares_within_0.3_eV_of_the_valence_band_top_percent": {"B 2p": 63, "C 2p": 34, "the rest": 3}, "shares_within_0.3_eV_of_the_conduction_band_bottom_percent": {"C 2p": 53, "B 2p": 40, "the rest": 7}, "shares_of_the_highest_filled_state_percent": {"B 2p": 66, "C 2p": 30, "the rest": 4}, "shares_of_the_lowest_empty_state_percent": {"C 2p": 53, "B 2p": 40, "the rest": 7}}, "structure": {"cell": {"a": 4.693, "b": 8.987, "c": 5.635}, "sites": [["Li", "4d", 0, 0.206, 0], ["B", "4c", 0.3171, 0, 0.0634], ["B", "4c", 0.3166, 0, 0.578], ["B", "4e", 0.5, 0.1694, 0.158], ["B", "4e", 0.5, 0.169, 0.4829], ["B", "8f", 0.1937, 0.0978, 0.3214], ["C", "4c", 0.146, 0, 0.8194]], "relaxed_in": "r²SCAN", "starting_structure": "a calculated one from the Materials Project"}, "ground_state": {"method": "r²SCAN", "program": "our DFT code", "energy_above_hull_meV_per_atom": 0, "magnetic_order": "none"}, "run_times": {"this_property": ["Our DFT code, r²SCAN single point with density of states (16 atoms, 6×6×6 k-mesh, 12×12×12 k-mesh for the density of states): 16 s on 16 vCPUs (AMD EPYC)."]}}